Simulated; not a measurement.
{"material": "amorphous Si₀.₉Ti₀.₁O₁.₂₂N₀.₅₂ on 4H-SiC", "family": "amorphous insulators on GaN and silicon carbide", "design": {"channel": "4H-SiC", "host": "Si", "guest": "Ti", "share": 0.1, "nitrogen": 0.3}, "what": "one periodic stack of amorphous Si₀.₉Ti₀.₁O₁.₂₂N₀.₅₂ and 4H-SiC(0001), with two interfaces", "formula": "Ti4C120H24N24O56Si156", "method": "Quenched from the melt with the learned potential PET-MAD, and partly relaxed in r²SCAN with the channel's inner planes held. The barriers use this stack's line-up, HSE06 edges for the channel, and dielectric-dependent PBE0 edges for the vibrating glass. The channel is two mirrored halves, whose backs are capped with hydrogen and face each other across a gap.", "check_against_measurements": {"summary": "Barriers for holes were compared with 18 photoemission values from three groups, mostly of simple oxides on GaN. A change of insulator within one group's values was 0.63 eV off, against 1.03 eV for predicting no change, but among the metal oxides alone it was hardly better than predicting no change. Barriers for electrons failed the same check (1.6 eV off, no better than no change), and oxynitrides, the interface's own dipole and the other properties are unchecked.", "properties": {"barrier for holes": {"bar": "missed, with an error in a change of 0.63 eV, where 0.5 was allowed and predicting no change gives 1.03", "least_change_taken_as_resolved": "0.65 eV"}}, "failed": {"barrier for electrons": "an error in a change of 1.63 eV, against a bar of 0.50 and 1.60 for predicting no change"}}, "known_limit": "Against 12 measured cases on GaN and SiC, ten of this method's conduction edges were within about 0.8 eV, as often high as low. MgO's was about 3 eV too low, and that of an oxide of Al and Ti 1.5 eV too high. So a change in the barrier for electrons between insulators was no better than predicting none.", "caveats": ["By our own rule, a cell is partly crystallised if its cations' strongest Bragg peak is over half a perfect crystal's. Glassy ones have 0.15 to 0.4 of it, and some lie between.", "The hybrid's gaps of these glasses can miss those of real films by about 2 eV either way. Silica's is 9.9 eV against a measured 8.9 (Afanas'ev and Stesmans, 2000), and MgO's barriers on GaN are 2.3 eV for holes and 0.1 for electrons, against a measured 1.2 and 2.8 (Supardan and colleagues, 2019)."], "against_photoemission": "This very pair wasn't compared. In the check's SiO₂ on 4H-SiC, the insulator's conduction edge over the channel's valence edge is 0.13 eV above one group's measured value, and the barrier for holes is 0.88 eV above one group's measured value. Nitrogen moves the valence edge, and this design may miss by another amount.", "quench_ps": 13.8, "partly_crystallised": false, "strongest_bragg_peak_of_the_cations": 0.231, "barriers_ev": {"electrons": 1.805, "holes": 1.395}, "r2scan_gap_at_one_k_point_ev": 1.131, "largest_force_left_ev_angstrom": 0.072, "structure_from_learned_potential": {"lattice_angstrom": [[9.228, 5.328, 0.0], [-9.228, 5.328, 0.0], [0.0, 0.0, 46.534]], "sites_fractional": [["Si", 0.0022, 0.5, 0.5883], ["Si", 0.1694, 0.8289, 0.5852], ["Si", 0.9975, 0.0019, 0.5881], ["Si", 0.165, 0.3338, 0.591], ["Si", 0.3411, 0.6636, 0.589], ["Si", 0.3228, 0.1537, 0.5902], ["Si", 0.5125, 0.4955, 0.5907], ["Si", 0.6694, 0.8356, 0.5874], ["Si", 0.502, 0.0019, 0.5895], ["Si", 0.6703, 0.3304, 0.5867], ["Si", 0.8412, 0.6773, 0.5882], ["Si", 0.8355, 0.1661, 0.5875], ["C", 0.1716, 0.6627, 0.5749], ["C", 0.3359, 0.9989, 0.5749], ["C", 0.1657, 0.1675, 0.5765], ["C", 0.3396, 0.4954, 0.5773], ["C", 0.5017, 0.8351, 0.5758], ["C", 0.4963, 0.3239, 0.5765], ["C", 0.6688, 0.667, 0.5757], ["C", 0.8341, 0.0002, 0.5735], ["C", 0.6684, 0.164, 0.5749], ["C", 0.8361, 0.5049, 0.5756], ["C", 0.0055, 0.8389, 0.5741], ["C", 0.0008, 0.3332, 0.5751], ["Si", 0.1677, 0.6654, 0.5344], ["Si", 0.3345, 0.0007, 0.5344], ["Si", 0.1666, 0.1673, 0.5352], ["Si", 0.3345, 0.4987, 0.5357], ["Si", 0.5, 0.8339, 0.5348], ["Si", 0.498, 0.3312, 0.5352], ["Si", 0.6664, 0.6663, 0.5348], ["Si", 0.8337, 0.0002, 0.5339], ["Si", 0.6667, 0.1657, 0.5344], ["Si", 0.834, 0.5013, 0.5348], ["Si", 0.0005, 0.8346, 0.534], ["Si", 0.0003, 0.3332, 0.5347], ["C", 0.1667, 0.5, 0.5214], ["C", 0.3333, 0.8333, 0.5214], ["C", 0.1667, 1.0, 0.5214], ["C", 0.3333, 0.3333, 0.5214], ["C", 0.5, 0.6667, 0.5214], ["C", 0.5, 0.1667, 0.5214], ["C", 0.6667, 0.5, 0.5214], ["C", 0.8333, 0.8333, 0.5214], ["C", 0.6667, 1.0, 0.5214], ["C", 0.8333, 0.3333, 0.5214], ["C", 0.0, 0.6667, 0.5214], ["C", 0.0, 0.1667, 0.5214], ["Si", 0.1667, 0.5, 0.4807], ["Si", 0.3333, 0.8333, 0.4807], ["Si", 0.1667, 1.0, 0.4807], ["Si", 0.3333, 0.3333, 0.4807], ["Si", 0.5, 0.6667, 0.4807], ["Si", 0.5, 0.1667, 0.4807], ["Si", 0.6667, 0.5, 0.4807], ["Si", 0.8333, 0.8333, 0.4807], ["Si", 0.6667, 1.0, 0.4807], ["Si", 0.8333, 0.3333, 0.4807], ["Si", 0.0, 0.6667, 0.4807], ["Si", 0.0, 0.1667, 0.4807], ["C", 0.1667, 0.6667, 0.4671], ["C", 0.3333, 0.0, 0.4671], ["C", 0.1667, 0.1667, 0.4671], ["C", 0.3333, 0.5, 0.4671], ["C", 0.5, 0.8333, 0.4671], ["C", 0.5, 0.3333, 0.4671], ["C", 0.6667, 0.6667, 0.4671], ["C", 0.8333, 0.0, 0.4671], ["C", 0.6667, 0.1667, 0.4671], ["C", 0.8333, 0.5, 0.4671], ["C", 0.0, 0.8333, 0.4671], ["C", 0.0, 0.3333, 0.4671], ["Si", 0.1667, 0.6667, 0.4266], ["Si", 0.3333, 0.0, 0.4266], ["Si", 0.1667, 0.1667, 0.4266], ["Si", 0.3333, 0.5, 0.4266], ["Si", 0.5, 0.8333, 0.4266], ["Si", 0.5, 0.3333, 0.4266], ["Si", 0.6667, 0.6667, 0.4266], ["Si", 0.8333, 0.0, 0.4266], ["Si", 0.6667, 0.1667, 0.4266], ["Si", 0.8333, 0.5, 0.4266], ["Si", 0.0, 0.8333, 0.4266], ["Si", 0.0, 0.3333, 0.4266], ["C", 1.0, 0.5, 0.4132], ["C", 0.1667, 0.8333, 0.4132], ["C", 0.0, 0.0, 0.4132], ["C", 0.1667, 0.3333, 0.4132], ["C", 0.3333, 0.6667, 0.4132], ["C", 0.3333, 0.1667, 0.4132], ["C", 0.5, 0.5, 0.4132], ["C", 0.6667, 0.8333, 0.4132], ["C", 0.5, 1.0, 0.4132], ["C", 0.6667, 0.3333, 0.4132], ["C", 0.8333, 0.6667, 0.4132], ["C", 0.8333, 0.1667, 0.4132], ["Si", 1.0, 0.5, 0.3725], ["Si", 0.1667, 0.8333, 0.3725], ["Si", 0.0, 0.0, 0.3725], ["Si", 0.1667, 0.3333, 0.3725], ["Si", 0.3333, 0.6667, 0.3725], ["Si", 0.3333, 0.1667, 0.3725], ["Si", 0.5, 0.5, 0.3725], ["Si", 0.6667, 0.8333, 0.3725], ["Si", 0.5, 1.0, 0.3725], ["Si", 0.6667, 0.3333, 0.3725], ["Si", 0.8333, 0.6667, 0.3725], ["Si", 0.8333, 0.1667, 0.3725], ["C", 0.1667, 0.6667, 0.3589], ["C", 0.3333, 0.0, 0.3589], ["C", 0.1667, 0.1667, 0.3589], ["C", 0.3333, 0.5, 0.3589], ["C", 0.5, 0.8333, 0.3589], ["C", 0.5, 0.3333, 0.3589], ["C", 0.6667, 0.6667, 0.3589], ["C", 0.8333, 0.0, 0.3589], ["C", 0.6667, 0.1667, 0.3589], ["C", 0.8333, 0.5, 0.3589], ["C", 0.0, 0.8333, 0.3589], ["C", 0.0, 0.3333, 0.3589], ["H", 0.1667, 0.6667, 0.3359], ["H", 0.3333, 0.0, 0.3359], ["H", 0.1667, 0.1667, 0.3359], ["H", 0.3333, 0.5, 0.3359], ["H", 0.5, 0.8333, 0.3359], ["H", 0.5, 0.3333, 0.3359], ["H", 0.6667, 0.6667, 0.3359], ["H", 0.8333, 0.0, 0.3359], ["H", 0.6667, 0.1667, 0.3359], ["H", 0.8333, 0.5, 0.3359], ["H", 0.0, 0.8333, 0.3359], ["H", 0.0, 0.3333, 0.3359], ["Si", 0.9916, 0.5019, 0.0013], ["Si", 0.1586, 0.8307, 0.9994], ["Si", 0.0028, 0.0037, 0.9988], ["Si", 0.1629, 0.3329, 0.0009], ["Si", 0.324, 0.6671, 0.0011], ["Si", 0.3296, 0.17, 0.0005], ["Si", 0.4951, 0.5106, 0.9991], ["Si", 0.6598, 0.8389, 0.9978], ["Si", 0.4942, 0.0041, 0.9999], ["Si", 0.6607, 0.3363, 0.0013], ["Si", 0.8291, 0.6695, 0.0002], ["Si", 0.8243, 0.1649, 0.9978], ["C", 0.1601, 0.6679, 0.0145], ["C", 0.3265, 0.9998, 0.0129], ["C", 0.1639, 0.1679, 0.0139], ["C", 0.3279, 0.5012, 0.0144], ["C", 0.4947, 0.8362, 0.0133], ["C", 0.4947, 0.3396, 0.0132], ["C", 0.6642, 0.6734, 0.0123], ["C", 0.832, 0.0016, 0.011], ["C", 0.6631, 0.1688, 0.0139], ["C", 0.8267, 0.5021, 0.0142], ["C", 0.9964, 0.8359, 0.0134], ["C", 0.9928, 0.3322, 0.0124], ["Si", 0.166, 0.6673, 0.0545], ["Si", 0.3321, 0.9994, 0.0539], ["Si", 0.1664, 0.1667, 0.0543], ["Si", 0.3327, 0.5, 0.0544], ["Si", 0.4994, 0.834, 0.0539], ["Si", 0.4989, 0.3349, 0.054], ["Si", 0.6663, 0.6683, 0.0536], ["Si", 0.8329, 0.9999, 0.0531], ["Si", 0.6666, 0.1669, 0.0541], ["Si", 0.8322, 0.5003, 0.0545], ["Si", 0.9995, 0.8341, 0.054], ["Si", 0.9982, 0.3327, 0.0537], ["C", 0.1667, 0.5, 0.0675], ["C", 0.3333, 0.8333, 0.0675], ["C", 0.1667, 1.0, 0.0675], ["C", 0.3333, 0.3333, 0.0675], ["C", 0.5, 0.6667, 0.0675], ["C", 0.5, 0.1667, 0.0675], ["C", 0.6667, 0.5, 0.0675], ["C", 0.8333, 0.8333, 0.0675], ["C", 0.6667, 1.0, 0.0675], ["C", 0.8333, 0.3333, 0.0675], ["C", 0.0, 0.6667, 0.0675], ["C", 0.0, 0.1667, 0.0675], ["Si", 0.1667, 0.5, 0.1082], ["Si", 0.3333, 0.8333, 0.1082], ["Si", 0.1667, 1.0, 0.1082], ["Si", 0.3333, 0.3333, 0.1082], ["Si", 0.5, 0.6667, 0.1082], ["Si", 0.5, 0.1667, 0.1082], ["Si", 0.6667, 0.5, 0.1082], ["Si", 0.8333, 0.8333, 0.1082], ["Si", 0.6667, 1.0, 0.1082], ["Si", 0.8333, 0.3333, 0.1082], ["Si", 0.0, 0.6667, 0.1082], ["Si", 0.0, 0.1667, 0.1082], ["C", 0.1667, 0.6667, 0.1218], ["C", 0.3333, 0.0, 0.1218], ["C", 0.1667, 0.1667, 0.1218], ["C", 0.3333, 0.5, 0.1218], ["C", 0.5, 0.8333, 0.1218], ["C", 0.5, 0.3333, 0.1218], ["C", 0.6667, 0.6667, 0.1218], ["C", 0.8333, 0.0, 0.1218], ["C", 0.6667, 0.1667, 0.1218], ["C", 0.8333, 0.5, 0.1218], ["C", 0.0, 0.8333, 0.1218], ["C", 0.0, 0.3333, 0.1218], ["Si", 0.1667, 0.6667, 0.1623], ["Si", 0.3333, 0.0, 0.1623], ["Si", 0.1667, 0.1667, 0.1623], ["Si", 0.3333, 0.5, 0.1623], ["Si", 0.5, 0.8333, 0.1623], ["Si", 0.5, 0.3333, 0.1623], ["Si", 0.6667, 0.6667, 0.1623], ["Si", 0.8333, 0.0, 0.1623], ["Si", 0.6667, 0.1667, 0.1623], ["Si", 0.8333, 0.5, 0.1623], ["Si", 0.0, 0.8333, 0.1623], ["Si", 0.0, 0.3333, 0.1623], ["C", 1.0, 0.5, 0.1757], ["C", 0.1667, 0.8333, 0.1757], ["C", 0.0, 0.0, 0.1757], ["C", 0.1667, 0.3333, 0.1757], ["C", 0.3333, 0.6667, 0.1757], ["C", 0.3333, 0.1667, 0.1757], ["C", 0.5, 0.5, 0.1757], ["C", 0.6667, 0.8333, 0.1757], ["C", 0.5, 1.0, 0.1757], ["C", 0.6667, 0.3333, 0.1757], ["C", 0.8333, 0.6667, 0.1757], ["C", 0.8333, 0.1667, 0.1757], ["Si", 1.0, 0.5, 0.2164], ["Si", 0.1667, 0.8333, 0.2164], ["Si", 0.0, 0.0, 0.2164], ["Si", 0.1667, 0.3333, 0.2164], ["Si", 0.3333, 0.6667, 0.2164], ["Si", 0.3333, 0.1667, 0.2164], ["Si", 0.5, 0.5, 0.2164], ["Si", 0.6667, 0.8333, 0.2164], ["Si", 0.5, 1.0, 0.2164], ["Si", 0.6667, 0.3333, 0.2164], ["Si", 0.8333, 0.6667, 0.2164], ["Si", 0.8333, 0.1667, 0.2164], ["C", 0.1667, 0.6667, 0.23], ["C", 0.3333, 0.0, 0.23], ["C", 0.1667, 0.1667, 0.23], ["C", 0.3333, 0.5, 0.23], ["C", 0.5, 0.8333, 0.23], ["C", 0.5, 0.3333, 0.23], ["C", 0.6667, 0.6667, 0.23], ["C", 0.8333, 0.0, 0.23], ["C", 0.6667, 0.1667, 0.23], ["C", 0.8333, 0.5, 0.23], ["C", 0.0, 0.8333, 0.23], ["C", 0.0, 0.3333, 0.23], ["H", 0.1667, 0.6667, 0.253], ["H", 0.3333, 0.0, 0.253], ["H", 0.1667, 0.1667, 0.253], ["H", 0.3333, 0.5, 0.253], ["H", 0.5, 0.8333, 0.253], ["H", 0.5, 0.3333, 0.253], ["H", 0.6667, 0.6667, 0.253], ["H", 0.8333, 0.0, 0.253], ["H", 0.6667, 0.1667, 0.253], ["H", 0.8333, 0.5, 0.253], ["H", 0.0, 0.8333, 0.253], ["H", 0.0, 0.3333, 0.253], ["Si", 0.646, 0.7202, 0.7442], ["Si", 0.1237, 0.0916, 0.818], ["O", 0.5675, 0.6465, 0.8622], ["N", 0.6199, 0.0853, 0.6848], ["O", 0.1459, 0.3352, 0.6258], ["N", 0.1785, 0.0754, 0.909], ["O", 0.4985, 0.5526, 0.9648], ["N", 0.4913, 0.8328, 0.6679], ["O", 0.1584, 0.3285, 0.9657], ["O", 0.0025, 0.9487, 0.7993], ["N", 0.3364, 0.1649, 0.9629], ["Si", 0.4743, 0.6816, 0.9499], ["O", 0.5633, 0.4902, 0.6249], ["Si", 0.419, 0.5849, 0.8442], ["N", 0.056, 0.8524, 0.6675], ["N", 0.3154, 0.6547, 0.9642], ["Si", 0.9128, 0.561, 0.8436], ["O", 0.8344, 0.1484, 0.623], ["O", 0.813, 0.5376, 0.6578], ["O", 0.7468, 0.7217, 0.9047], ["O", 0.2986, 0.8994, 0.8155], ["N", 0.6261, 0.845, 0.9601], ["Si", 0.521, 0.3823, 0.736], ["O", 0.574, 0.3251, 0.6704], ["O", 0.7062, 0.4695, 0.8874], ["Si", 0.9138, 0.197, 0.8041], ["O", 0.0344, 0.1806, 0.8234], ["Si", 0.5753, 0.6363, 0.8974], ["Ti", 0.2342, 0.7096, 0.8134], ["N", 0.4562, 0.6827, 0.9129], ["Ti", 0.0648, 0.4196, 0.6515], ["Si", 0.1945, 0.9479, 0.6423], ["Si", 0.6794, 0.2537, 0.8344], ["O", 0.8635, 0.7223, 0.6221], ["O", 0.4789, 0.5829, 0.6712], ["Si", 0.6135, 0.6573, 0.6934], ["O", 0.527, 0.6547, 0.7703], ["O", 0.802, 0.9918, 0.6707], ["Si", 0.1705, 0.8439, 0.6934], ["Ti", 0.1404, 0.4822, 0.9512], ["N", 0.5618, 0.2528, 0.7236], ["N", 0.5055, 0.03, 0.9626], ["O", 0.6667, 0.1941, 0.8671], ["O", 0.2259, 0.7022, 0.8822], ["O", 0.7807, 0.1976, 0.8193], ["O", 0.3129, 0.9452, 0.6667], ["Si", 0.3865, 0.118, 0.7324], ["O", 0.2273, 0.6252, 0.7781], ["O", 0.3678, 0.6613, 0.6233], ["O", 0.2776, 0.1038, 0.6256], ["O", 0.7644, 0.4264, 0.8292], ["Si", 0.6468, 0.9349, 0.6886], ["N", 0.3288, 0.2457, 0.7314], ["Si", 0.5019, 0.1839, 0.9512], ["O", 0.1684, 0.8229, 0.62], ["Si", 0.2142, 0.2217, 0.759], ["Si", 0.5505, 0.1009, 0.8922], ["O", 0.2262, 0.5644, 0.6693], ["N", 0.2588, 0.1846, 0.7922], ["O", 0.0481, 0.1009, 0.7515], ["Si", 0.2806, 0.1102, 0.8802], ["O", 0.1006, 0.6789, 0.7029], ["O", 0.2963, 0.502, 0.8684], ["O", 0.6197, 0.021, 0.9125], ["Si", 0.9949, 0.4952, 0.7086], ["O", 0.8081, 0.8227, 0.757], ["O", 0.834, 0.0548, 0.7832], ["N", 0.5035, 0.1795, 0.8203], ["O", 0.6796, 0.3252, 0.6213], ["N", 0.3868, 0.0207, 0.874], ["N", 0.6016, 0.5599, 0.7238], ["N", 0.5183, 0.3913, 0.7737], ["O", 0.795, 0.1368, 0.9624], ["O", 0.6382, 0.3258, 0.9665], ["O", 0.963, 0.4794, 0.868], ["O", 0.4992, 0.0154, 0.6251], ["Si", 0.8351, 0.6459, 0.89], ["O", 0.0455, 0.6107, 0.82], ["Si", 0.3902, 0.658, 0.6578], ["O", 0.6896, 0.8594, 0.6223], ["O", 0.2628, 0.4059, 0.7657], ["Si", 0.1357, 0.4649, 0.7658], ["Si", 0.1808, 0.0846, 0.9432], ["O", 0.13, 0.8097, 0.9639], ["Si", 0.3555, 0.0325, 0.8382], ["N", 0.9097, 0.6998, 0.8581], ["Si", 0.6526, 0.4263, 0.6434], ["Si", 0.9201, 0.974, 0.7727], ["Si", 0.4399, 0.4916, 0.7837], ["Si", 0.8819, 0.7131, 0.6566], ["O", 0.8356, 0.4614, 0.7188], ["N", 0.9925, 0.5167, 0.9645], ["N", 0.9664, 0.6487, 0.9142], ["Si", 0.6418, 0.0076, 0.9474], ["O", 0.9754, 0.006, 0.6238], ["O", 0.0084, 0.5001, 0.6231], ["N", 0.2114, 0.0642, 0.8452], ["O", 0.502, 0.4746, 0.9119], ["O", 0.0878, 0.4659, 0.7332], ["Ti", 0.7045, 0.3, 0.6945], ["Si", 0.291, 0.6004, 0.8948], ["Si", 0.4881, 0.985, 0.6596], ["O", 0.2636, 0.9617, 0.7181], ["O", 0.3867, 0.7036, 0.8301], ["Si", 0.4345, 0.2131, 0.7901], ["O", 0.0373, 0.0187, 0.9634], ["N", 0.1309, 0.4924, 0.9127], ["Si", 0.0579, 0.5848, 0.8939], ["N", 0.5327, 0.2164, 0.9159], ["O", 0.7641, 0.7276, 0.6756], ["N", 0.9355, 0.3673, 0.6814], ["O", 0.8445, 0.6672, 0.9651], ["O", 0.4135, 0.4842, 0.8173], ["Si", 0.5425, 0.362, 0.8976], ["O", 0.0053, 0.3434, 0.7845], ["Si", 0.9823, 0.6623, 0.9504], ["O", 0.4127, 0.0898, 0.7657], ["O", 0.4118, 0.2812, 0.8744], ["N", 0.6294, 0.8058, 0.7136], ["Si", 0.8282, 0.0026, 0.6366]]}, "structure_after_r2scan": {"lattice_angstrom": [[9.228, 5.328, 0.0], [-9.228, 5.328, 0.0], [0.0, 0.0, 46.534]], "sites_fractional": [["Si", 0.0035, 0.4988, 0.5887], ["Si", 0.1702, 0.8273, 0.5855], ["Si", 0.9985, 0.0002, 0.5883], ["Si", 0.1663, 0.3322, 0.591], ["Si", 0.3425, 0.6627, 0.5891], ["Si", 0.3235, 0.152, 0.5903], ["Si", 0.5136, 0.4943, 0.5909], ["Si", 0.6702, 0.8345, 0.5877], ["Si", 0.5024, 0.0003, 0.5895], ["Si", 0.671, 0.3289, 0.5872], ["Si", 0.8418, 0.6751, 0.5884], ["Si", 0.8361, 0.1647, 0.5878], ["C", 0.1727, 0.6617, 0.575], ["C", 0.3363, 0.9973, 0.5749], ["C", 0.1667, 0.1661, 0.5766], ["C", 0.3407, 0.4945, 0.5773], ["C", 0.5026, 0.8339, 0.5758], ["C", 0.4972, 0.3226, 0.5767], ["C", 0.6697, 0.666, 0.5759], ["C", 0.835, 0.999, 0.5737], ["C", 0.6692, 0.163, 0.575], ["C", 0.8367, 0.5029, 0.5758], ["C", 0.0063, 0.8369, 0.5743], ["C", 0.0015, 0.332, 0.5753], ["Si", 0.168, 0.6652, 0.5346], ["Si", 0.3345, 0.0004, 0.5345], ["Si", 0.1667, 0.1669, 0.5353], ["Si", 0.3348, 0.4984, 0.5358], ["Si", 0.5002, 0.8338, 0.535], ["Si", 0.4979, 0.3308, 0.5354], ["Si", 0.6666, 0.6662, 0.535], ["Si", 0.8338, 0.0, 0.534], ["Si", 0.6669, 0.1655, 0.5346], ["Si", 0.8342, 0.5011, 0.5349], ["Si", 0.0007, 0.8344, 0.5342], ["Si", 0.0003, 0.333, 0.5349], ["C", 0.1667, 0.5, 0.5214], ["C", 0.3333, 0.8333, 0.5214], ["C", 0.1667, 1.0, 0.5214], ["C", 0.3333, 0.3333, 0.5214], ["C", 0.5, 0.6667, 0.5214], ["C", 0.5, 0.1667, 0.5214], ["C", 0.6667, 0.5, 0.5214], ["C", 0.8333, 0.8333, 0.5214], ["C", 0.6667, 1.0, 0.5214], ["C", 0.8333, 0.3333, 0.5214], ["C", 0.0, 0.6667, 0.5214], ["C", 0.0, 0.1667, 0.5214], ["Si", 0.1667, 0.5, 0.4807], ["Si", 0.3333, 0.8333, 0.4807], ["Si", 0.1667, 1.0, 0.4807], ["Si", 0.3333, 0.3333, 0.4807], ["Si", 0.5, 0.6667, 0.4807], ["Si", 0.5, 0.1667, 0.4807], ["Si", 0.6667, 0.5, 0.4807], ["Si", 0.8333, 0.8333, 0.4807], ["Si", 0.6667, 1.0, 0.4807], ["Si", 0.8333, 0.3333, 0.4807], ["Si", 0.0, 0.6667, 0.4807], ["Si", 0.0, 0.1667, 0.4807], ["C", 0.1667, 0.6667, 0.4671], ["C", 0.3333, 0.0, 0.4671], ["C", 0.1667, 0.1667, 0.4671], ["C", 0.3333, 0.5, 0.4671], ["C", 0.5, 0.8333, 0.4671], ["C", 0.5, 0.3333, 0.4671], ["C", 0.6667, 0.6667, 0.4671], ["C", 0.8333, 0.0, 0.4671], ["C", 0.6667, 0.1667, 0.4671], ["C", 0.8333, 0.5, 0.4671], ["C", 0.0, 0.8333, 0.4671], ["C", 0.0, 0.3333, 0.4671], ["Si", 0.1667, 0.6667, 0.4266], ["Si", 0.3333, 0.0, 0.4266], ["Si", 0.1667, 0.1667, 0.4266], ["Si", 0.3333, 0.5, 0.4266], ["Si", 0.5, 0.8333, 0.4266], ["Si", 0.5, 0.3333, 0.4266], ["Si", 0.6667, 0.6667, 0.4266], ["Si", 0.8333, 0.0, 0.4266], ["Si", 0.6667, 0.1667, 0.4266], ["Si", 0.8333, 0.5, 0.4266], ["Si", 0.0, 0.8333, 0.4266], ["Si", 0.0, 0.3333, 0.4266], ["C", 1.0, 0.5, 0.4132], ["C", 0.1667, 0.8333, 0.4132], ["C", 0.0, 0.0, 0.4132], ["C", 0.1667, 0.3333, 0.4132], ["C", 0.3333, 0.6667, 0.4132], ["C", 0.3333, 0.1667, 0.4132], ["C", 0.5, 0.5, 0.4132], ["C", 0.6667, 0.8333, 0.4132], ["C", 0.5, 1.0, 0.4132], ["C", 0.6667, 0.3333, 0.4132], ["C", 0.8333, 0.6667, 0.4132], ["C", 0.8333, 0.1667, 0.4132], ["Si", 1.0, 0.5, 0.3725], ["Si", 0.1667, 0.8333, 0.3725], ["Si", 0.0, 0.0, 0.3725], ["Si", 0.1667, 0.3333, 0.3725], ["Si", 0.3333, 0.6667, 0.3725], ["Si", 0.3333, 0.1667, 0.3725], ["Si", 0.5, 0.5, 0.3725], ["Si", 0.6667, 0.8333, 0.3725], ["Si", 0.5, 1.0, 0.3725], ["Si", 0.6667, 0.3333, 0.3725], ["Si", 0.8333, 0.6667, 0.3725], ["Si", 0.8333, 0.1667, 0.3725], ["C", 0.1667, 0.6667, 0.3589], ["C", 0.3333, 0.0, 0.3589], ["C", 0.1667, 0.1667, 0.3589], ["C", 0.3333, 0.5, 0.3589], ["C", 0.5, 0.8333, 0.3589], ["C", 0.5, 0.3333, 0.3589], ["C", 0.6667, 0.6667, 0.3589], ["C", 0.8333, 0.0, 0.3589], ["C", 0.6667, 0.1667, 0.3589], ["C", 0.8333, 0.5, 0.3589], ["C", 0.0, 0.8333, 0.3589], ["C", 0.0, 0.3333, 0.3589], ["H", 0.1667, 0.6667, 0.3359], ["H", 0.3333, 0.0, 0.3359], ["H", 0.1667, 0.1667, 0.3359], ["H", 0.3333, 0.5, 0.3359], ["H", 0.5, 0.8333, 0.3359], ["H", 0.5, 0.3333, 0.3359], ["H", 0.6667, 0.6667, 0.3359], ["H", 0.8333, 0.0, 0.3359], ["H", 0.6667, 0.1667, 0.3359], ["H", 0.8333, 0.5, 0.3359], ["H", 0.0, 0.8333, 0.3359], ["H", 0.0, 0.3333, 0.3359], ["Si", 0.9933, 0.5014, 0.0013], ["Si", 0.1597, 0.8301, 0.9996], ["Si", 0.0042, 0.0032, 0.9989], ["Si", 0.1645, 0.332, 0.0012], ["Si", 0.3256, 0.6662, 0.0011], ["Si", 0.331, 0.169, 0.0005], ["Si", 0.4967, 0.5094, 0.9994], ["Si", 0.6612, 0.8378, 0.9981], ["Si", 0.4955, 0.0032, 0.0], ["Si", 0.6615, 0.3353, 0.0015], ["Si", 0.8309, 0.6684, 0.0001], ["Si", 0.8255, 0.1642, 0.9983], ["C", 0.1617, 0.6675, 0.0146], ["C", 0.3277, 0.9991, 0.013], ["C", 0.1652, 0.1672, 0.014], ["C", 0.3291, 0.5004, 0.0146], ["C", 0.4958, 0.8355, 0.0134], ["C", 0.4957, 0.3389, 0.0134], ["C", 0.6662, 0.6725, 0.0125], ["C", 0.8333, 0.001, 0.0113], ["C", 0.6642, 0.1683, 0.0141], ["C", 0.8277, 0.5009, 0.0142], ["C", 0.9972, 0.8353, 0.0135], ["C", 0.9942, 0.3316, 0.0125], ["Si", 0.1662, 0.6672, 0.0544], ["Si", 0.3321, 0.999, 0.0539], ["Si", 0.1667, 0.1666, 0.0543], ["Si", 0.3328, 0.4998, 0.0544], ["Si", 0.4992, 0.8338, 0.0539], ["Si", 0.4988, 0.3347, 0.054], ["Si", 0.6669, 0.6682, 0.0536], ["Si", 0.8333, 0.9996, 0.0531], ["Si", 0.6668, 0.1669, 0.0541], ["Si", 0.8323, 0.5, 0.0544], ["Si", 0.9995, 0.8339, 0.0539], ["Si", 0.9983, 0.3326, 0.0537], ["C", 0.1667, 0.5, 0.0675], ["C", 0.3333, 0.8333, 0.0675], ["C", 0.1667, 1.0, 0.0675], ["C", 0.3333, 0.3333, 0.0675], ["C", 0.5, 0.6667, 0.0675], ["C", 0.5, 0.1667, 0.0675], ["C", 0.6667, 0.5, 0.0675], ["C", 0.8333, 0.8333, 0.0675], ["C", 0.6667, 1.0, 0.0675], ["C", 0.8333, 0.3333, 0.0675], ["C", 0.0, 0.6667, 0.0675], ["C", 0.0, 0.1667, 0.0675], ["Si", 0.1667, 0.5, 0.1082], ["Si", 0.3333, 0.8333, 0.1082], ["Si", 0.1667, 1.0, 0.1082], ["Si", 0.3333, 0.3333, 0.1082], ["Si", 0.5, 0.6667, 0.1082], ["Si", 0.5, 0.1667, 0.1082], ["Si", 0.6667, 0.5, 0.1082], ["Si", 0.8333, 0.8333, 0.1082], ["Si", 0.6667, 1.0, 0.1082], ["Si", 0.8333, 0.3333, 0.1082], ["Si", 0.0, 0.6667, 0.1082], ["Si", 0.0, 0.1667, 0.1082], ["C", 0.1667, 0.6667, 0.1218], ["C", 0.3333, 0.0, 0.1218], ["C", 0.1667, 0.1667, 0.1218], ["C", 0.3333, 0.5, 0.1218], ["C", 0.5, 0.8333, 0.1218], ["C", 0.5, 0.3333, 0.1218], ["C", 0.6667, 0.6667, 0.1218], ["C", 0.8333, 0.0, 0.1218], ["C", 0.6667, 0.1667, 0.1218], ["C", 0.8333, 0.5, 0.1218], ["C", 0.0, 0.8333, 0.1218], ["C", 0.0, 0.3333, 0.1218], ["Si", 0.1667, 0.6667, 0.1623], ["Si", 0.3333, 0.0, 0.1623], ["Si", 0.1667, 0.1667, 0.1623], ["Si", 0.3333, 0.5, 0.1623], ["Si", 0.5, 0.8333, 0.1623], ["Si", 0.5, 0.3333, 0.1623], ["Si", 0.6667, 0.6667, 0.1623], ["Si", 0.8333, 0.0, 0.1623], ["Si", 0.6667, 0.1667, 0.1623], ["Si", 0.8333, 0.5, 0.1623], ["Si", 0.0, 0.8333, 0.1623], ["Si", 0.0, 0.3333, 0.1623], ["C", 1.0, 0.5, 0.1757], ["C", 0.1667, 0.8333, 0.1757], ["C", 0.0, 0.0, 0.1757], ["C", 0.1667, 0.3333, 0.1757], ["C", 0.3333, 0.6667, 0.1757], ["C", 0.3333, 0.1667, 0.1757], ["C", 0.5, 0.5, 0.1757], ["C", 0.6667, 0.8333, 0.1757], ["C", 0.5, 1.0, 0.1757], ["C", 0.6667, 0.3333, 0.1757], ["C", 0.8333, 0.6667, 0.1757], ["C", 0.8333, 0.1667, 0.1757], ["Si", 1.0, 0.5, 0.2164], ["Si", 0.1667, 0.8333, 0.2164], ["Si", 0.0, 0.0, 0.2164], ["Si", 0.1667, 0.3333, 0.2164], ["Si", 0.3333, 0.6667, 0.2164], ["Si", 0.3333, 0.1667, 0.2164], ["Si", 0.5, 0.5, 0.2164], ["Si", 0.6667, 0.8333, 0.2164], ["Si", 0.5, 1.0, 0.2164], ["Si", 0.6667, 0.3333, 0.2164], ["Si", 0.8333, 0.6667, 0.2164], ["Si", 0.8333, 0.1667, 0.2164], ["C", 0.1667, 0.6667, 0.23], ["C", 0.3333, 0.0, 0.23], ["C", 0.1667, 0.1667, 0.23], ["C", 0.3333, 0.5, 0.23], ["C", 0.5, 0.8333, 0.23], ["C", 0.5, 0.3333, 0.23], ["C", 0.6667, 0.6667, 0.23], ["C", 0.8333, 0.0, 0.23], ["C", 0.6667, 0.1667, 0.23], ["C", 0.8333, 0.5, 0.23], ["C", 0.0, 0.8333, 0.23], ["C", 0.0, 0.3333, 0.23], ["H", 0.1667, 0.6667, 0.253], ["H", 0.3333, 0.0, 0.253], ["H", 0.1667, 0.1667, 0.253], ["H", 0.3333, 0.5, 0.253], ["H", 0.5, 0.8333, 0.253], ["H", 0.5, 0.3333, 0.253], ["H", 0.6667, 0.6667, 0.253], ["H", 0.8333, 0.0, 0.253], ["H", 0.6667, 0.1667, 0.253], ["H", 0.8333, 0.5, 0.253], ["H", 0.0, 0.8333, 0.253], ["H", 0.0, 0.3333, 0.253], ["Si", 0.6524, 0.7165, 0.7442], ["Si", 0.1322, 0.0861, 0.8177], ["O", 0.5719, 0.6402, 0.8622], ["N", 0.6237, 0.0822, 0.6847], ["O", 0.1492, 0.3322, 0.6258], ["N", 0.1838, 0.0721, 0.909], ["O", 0.501, 0.5517, 0.9652], ["N", 0.4941, 0.83, 0.6683], ["O", 0.1604, 0.3279, 0.966], ["O", 0.0106, 0.9428, 0.7991], ["N", 0.3388, 0.1629, 0.9629], ["Si", 0.4776, 0.6803, 0.95], ["O", 0.5652, 0.4883, 0.6251], ["Si", 0.4235, 0.5788, 0.844], ["N", 0.0598, 0.8483, 0.6678], ["N", 0.3171, 0.6513, 0.9642], ["Si", 0.9221, 0.5574, 0.8433], ["O", 0.8355, 0.1467, 0.6233], ["O", 0.8152, 0.5346, 0.658], ["O", 0.754, 0.7205, 0.904], ["O", 0.3064, 0.8967, 0.8154], ["N", 0.6278, 0.8439, 0.9605], ["Si", 0.5278, 0.3778, 0.7361], ["O", 0.5767, 0.3245, 0.671], ["O", 0.7126, 0.4676, 0.8872], ["Si", 0.9224, 0.1922, 0.804], ["O", 0.043, 0.1752, 0.8229], ["Si", 0.5818, 0.6336, 0.8974], ["Ti", 0.2434, 0.7071, 0.8123], ["N", 0.4623, 0.6795, 0.9129], ["Ti", 0.0709, 0.4194, 0.6511], ["Si", 0.1976, 0.9449, 0.6425], ["Si", 0.6885, 0.2501, 0.8343], ["O", 0.8646, 0.7196, 0.6224], ["O", 0.4815, 0.5802, 0.6714], ["Si", 0.6164, 0.6531, 0.6936], ["O", 0.536, 0.6508, 0.7707], ["O", 0.8059, 0.9893, 0.6709], ["Si", 0.1743, 0.8395, 0.6937], ["Ti", 0.1427, 0.4799, 0.9511], ["N", 0.5697, 0.2485, 0.7239], ["N", 0.5088, 0.0293, 0.9628], ["O", 0.6746, 0.1926, 0.8672], ["O", 0.2342, 0.702, 0.8822], ["O", 0.7914, 0.1943, 0.8197], ["O", 0.3167, 0.9425, 0.6668], ["Si", 0.3942, 0.1132, 0.7322], ["O", 0.2366, 0.6202, 0.7771], ["O", 0.371, 0.6601, 0.6234], ["O", 0.2781, 0.1005, 0.6258], ["O", 0.774, 0.4226, 0.8289], ["Si", 0.6509, 0.9319, 0.6888], ["N", 0.337, 0.2407, 0.7314], ["Si", 0.5044, 0.1821, 0.9511], ["O", 0.1717, 0.8198, 0.6204], ["Si", 0.2221, 0.216, 0.7589], ["Si", 0.558, 0.1, 0.8923], ["O", 0.2301, 0.564, 0.6694], ["N", 0.267, 0.1786, 0.7919], ["O", 0.0561, 0.095, 0.7514], ["Si", 0.2872, 0.1076, 0.8802], ["O", 0.103, 0.6746, 0.7035], ["O", 0.3011, 0.4979, 0.8684], ["O", 0.6251, 0.0196, 0.9129], ["Si", 0.9997, 0.49, 0.7086], ["O", 0.8155, 0.8184, 0.7567], ["O", 0.8419, 0.0496, 0.7831], ["N", 0.5122, 0.1755, 0.8203], ["O", 0.6795, 0.3221, 0.6217], ["N", 0.3944, 0.0197, 0.8742], ["N", 0.6064, 0.556, 0.7238], ["N", 0.5266, 0.3869, 0.7738], ["O", 0.7974, 0.1359, 0.9629], ["O", 0.6384, 0.324, 0.9668], ["O", 0.9715, 0.4775, 0.8682], ["O", 0.5, 0.0124, 0.6251], ["Si", 0.8417, 0.6441, 0.8895], ["O", 0.0564, 0.6063, 0.8199], ["Si", 0.3941, 0.656, 0.6578], ["O", 0.6905, 0.8588, 0.6226], ["O", 0.2708, 0.4003, 0.7653], ["Si", 0.1439, 0.4595, 0.7652], ["Si", 0.1834, 0.0833, 0.9431], ["O", 0.1323, 0.8084, 0.9641], ["Si", 0.363, 0.0284, 0.8383], ["N", 0.9171, 0.6953, 0.8576], ["Si", 0.6537, 0.4239, 0.6437], ["Si", 0.928, 0.9689, 0.7726], ["Si", 0.4484, 0.4868, 0.7837], ["Si", 0.8843, 0.7099, 0.6566], ["O", 0.8399, 0.455, 0.7188], ["N", 0.9973, 0.5166, 0.9645], ["N", 0.9732, 0.6485, 0.9139], ["Si", 0.6452, 0.0067, 0.9477], ["O", 0.9764, 0.0036, 0.6241], ["O", 0.0112, 0.5006, 0.6234], ["N", 0.219, 0.0603, 0.8452], ["O", 0.511, 0.4736, 0.9126], ["O", 0.0924, 0.4579, 0.7327], ["Ti", 0.7081, 0.2964, 0.6945], ["Si", 0.2979, 0.5986, 0.8946], ["Si", 0.4921, 0.9822, 0.6595], ["O", 0.2703, 0.9557, 0.7183], ["O", 0.392, 0.6982, 0.8299], ["Si", 0.4433, 0.2082, 0.7899], ["O", 0.0407, 0.0187, 0.9636], ["N", 0.1385, 0.4925, 0.9126], ["Si", 0.0661, 0.5851, 0.8939], ["N", 0.5403, 0.2158, 0.9159], ["O", 0.7669, 0.7247, 0.6757], ["N", 0.9428, 0.3659, 0.6811], ["O", 0.848, 0.665, 0.965], ["O", 0.417, 0.4775, 0.8172], ["Si", 0.549, 0.3607, 0.8976], ["O", 0.0146, 0.3384, 0.7843], ["Si", 0.9864, 0.6617, 0.9502], ["O", 0.4214, 0.0847, 0.7654], ["O", 0.4165, 0.28, 0.8748], ["N", 0.633, 0.8017, 0.7139], ["Si", 0.83, 0.0012, 0.6367]]}, "definitions": "The barrier for holes is the channel's valence edge less the insulator's, and that for electrons is the insulator's conduction edge less the channel's. By our own rule, the glass's valence edge passes over one filled level for every 20 anions, which in oxides usually puts it 0.2 to 0.7 eV under the highest, and with nitrogen can put it further. Its conduction edge passes over up to as many empty levels that are spread over fewer than ten atoms.", "run_times": ["r²SCAN and HSE06 on the channel's crystal (8 atoms): 8 s on 16 vCPUs (Intel Xeon).", "melt, quench and vibrations of the glass with PET-MAD, 6 runs (115 atoms): 1,601 to 1,998 s each on 4 vCPUs (Intel Xeon).", "r²SCAN relaxation of the glass in the DFT code, 6 runs (115 atoms): 264 to 386 s each on 16 vCPUs (Intel Xeon).", "levels of the glass in the DFT code, once with HSE06 and twice with dielectric-dependent PBE0, 6 runs (115 atoms): 275 to 444 s each on 16 vCPUs (Intel Xeon).", "melt and quench of the insulator on the channel with PET-MAD, 10 runs (288 atoms): 692 to 4,522 s each on 16 vCPUs (AMD EPYC, Intel Xeon).", "r²SCAN relaxation of the stack in the DFT code, 10 runs (384 atoms): 198 to 765 s each on 16 vCPUs (Intel Xeon)."]}